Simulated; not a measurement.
{"formula": "Rb2NiCrS4", "space_group": "Fddd", "property": "magnetic ordering temperature, exchange couplings and magnons", "method": {"name": "r²SCAN linear response, with a classical Monte Carlo", "program": "The DFT code and UppASD 6.0.2", "known_error": "On insulators it came within a fifth of the measured ordering temperature for 10 of 16 in our first test, but within a quarter for only 3 of 11 in a second, where it gave 0.5 to 5 times the measured one."}, "notes": ["The spins are turned slightly, with all the electrons free to relax, and the energy is mapped on E = −Σ J e·e over pairs of unit vectors, so a positive J favours parallel spins.", "The response is on a k-mesh of 120 points, with 172 empty bands and a smearing of 0.05 eV.", "The Curie–Weiss temperature is much rougher than an ordering temperature, and can have the wrong sign where couplings compete.", "A coupling's neighbours are the number of such pairs that an atom of its first site has, on average.", "For Cr, Mn, Fe and Ni, r²SCAN's couplings are about 1.1 to 1.7 times too strong (judging by Alaei et al., arXiv:2504.15764). Classical spins order too low, which partly hides that in the temperature.", "The remaining notes are on the crystal's structure and ground state.", "r²SCAN's large moments can open a gap in a chalcogenide or pnictide of Fe, Co or Ni that is really a metal, as FeSe is, though a real gap may also be over twice as wide.", "r²SCAN+rVV10 can choose the wrong magnetic order, or give one to a crystal that really has none."], "caution": "Some of these results are doubtful; see the notes after them.", "structure": {"origin_choice": 2, "cell": {"a": 5.204, "b": 13.189, "c": 22.991}, "sites": [["Rb", "16g", 0.125, 0.125, 0.4466], ["Ni", "8a", 0.125, 0.125, 0.125], ["Cr", "8b", 0.125, 0.125, 0.625], ["S", "32h", 0.1137, 0.2822, 0.9279]], "relaxed_in": "r²SCAN+rVV10", "starting_structure": "a calculated one from the Alexandria database"}, "values": {"curie_temperature_K": null, "mean_field_temperature_K": 226, "curie_weiss_temperature_K": -458, "model_keeps_the_order": true, "magnon_bandwidth_meV": 252, "mean_spins_within_spheres_μB": {"Ni": 0.31, "Cr": 0.39}, "chief_couplings": [{"pair": "Ni–Cr", "distance_Å": 2.6, "neighbours": 2, "spins": "opposed", "J_meV": -38.9}, {"pair": "Ni–Cr", "distance_Å": 6.75, "neighbours": 4, "spins": "opposed", "J_meV": -0.09}, {"pair": "Ni–Cr", "distance_Å": 7.81, "neighbours": 2, "spins": "opposed", "J_meV": -4.2}, {"pair": "Ni–Ni", "distance_Å": 5.2, "neighbours": 2, "spins": "parallel", "J_meV": -12.1}, {"pair": "Cr–Cr", "distance_Å": 5.2, "neighbours": 2, "spins": "parallel", "J_meV": -14.3}, {"pair": "Cr–Cr", "distance_Å": 7.09, "neighbours": 4, "spins": "parallel", "J_meV": -0.6}]}, "ground_state": {"method": "r²SCAN+rVV10", "program": "dft", "energy_above_hull_meV_per_atom": 52, "magnetic_order": "ferrimagnetic"}, "notes_on_the_results": {"notes": ["In this calculation it is an insulator, with a gap of 0.20 eV. That is judged on a k-mesh, between whose points so narrow a gap may close.", "All of one atom's couplings add up to: Ni +61.6, Cr +55.3 meV. In such a sum each counts as positive where it favours this order. The model fades them out between 7 and 14 Å, and each sum is of the faded ones, though the chief couplings are given whole. In the model, parallel spins lie 89 meV per spin above this order, with the structure held.", "In the model this order is stable against every small turn, so no spiral, canting or other order lies lower.", "In a classical Monte Carlo (UppASD) it orders at 19 K, against 226 K in mean field. Its couplings of over a twentieth of the strongest join the spins only into chains. The Monte Carlo's figure then rests on what little holds the order together, and on the shape of the sample that was simulated, so it isn't given as a value. Whether and where the real crystal orders would also depend on quantum fluctuations and on the anisotropy, which is left out. In a ferrimagnet the Curie–Weiss temperature describes only the susceptibility far above the transition, and says little about the transition itself.", "The magnons are from linear spin-wave theory without anisotropy, and no stiffness is given for the long waves, since it would rest on the net moment, and these spins don't add up to the crystal's. The highest magnons lie above this calculation's gap of about 0.20 eV, though the theory assumes that they lie far below the electrons' own excitations. So their bandwidth may be far too high.", "With the same couplings, quantum spins that all had one S would have mean-field and Curie–Weiss temperatures (S + 1)/S times as large as these classical ones. But the model's moments differ in size, and if the real spins do too, no such factor holds."]}, "run_times": {"this_property": ["r²SCAN single point (16 atoms, 40 k-points, spin-polarised, light settings): 30 s on 4 vCPUs (Intel Xeon).", "r²SCAN single point with exchange couplings (16 atoms, 120 k-points, spin-polarised): 16 min on 16 vCPUs (Intel Xeon).", "UppASD, classical Heisenberg Monte Carlo temperature scan with the model's ground state and spin waves (4 spins and 248 couplings per cell, supercells of some thousands of spins): 20 s on 16 vCPUs (AMD EPYC).", "Together these used 4.5 vCPU-hours."]}}